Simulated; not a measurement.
{"molecule": "MnF4", "what": "How manganese tetrafluoride ionises, takes up an electron and breaks into ions, in the gas", "formula": "F4Mn", "about": "Each species is calculated as one molecule in vacuum, in its lowest form found. Molecules are chosen to fill series, and some have never been made.", "series": ["The ions of MF4, in the gas", "The ions of MnFₙ, in the gas", "Ions by the loss of F from MF4, in the gas", "Ions by the loss of F from MnFₙ, in the gas"], "method": {"program": "PySCF 2.15.1, with density fitting. Our own code converges most of its orbitals, by direct minimisation, moves the atoms, and does some of its sums in a faster order.", "structures": "Relaxed in ωB97X-D3(BJ) and def2-TZVP (def2-SVP on C and H past 12 atoms), with core potentials beyond Kr, and with diffuse s and p functions for an anion. Differences of its forces gave the harmonic vibrations. Hirshfeld's charges and spins rest on spherical, spin-restricted Hartree–Fock atoms in their ground configurations, with fractional fillings.", "search": "A neutral's shapes, conformers and spins were searched with the learned potential OrbMol-v2, and then with DFT. Each ion was relaxed in its likely spins, first in def2-SVP, from the neutral's structure, from forms that the potential proposed and, with up to 8 atoms, from stretched and bent ones. It's the lowest form that any start reached, even if its bonds changed. Other isomers weren't searched for, and may lie lower.", "energies": "Differences of single points on those structures, with all electrons and scalar relativity (X2C), in x2c-TZVPPall with diffuse s, p and d functions (on H, x2c-TZVPall with a diffuse s). Each electronic state is the lowest found in ωB97X-D3(BJ), and the other methods start from it. Open shells are unrestricted, and so is a singlet where that was found to lower it. The main method is ωB97M-V, whose VV10 term is added after convergence, and B2GP-PLYP is a double hybrid. Each species has the spin that is lowest in ωB97M-V, unless all three other functionals put another lower. PBE0, and r²SCAN more so, tend to spread a hole or an extra electron too widely, which makes such ions too stable. An anion counts only if it holds its electron, in ωB97M-V and at its own structure, since the energy of one that doesn't depends on the basis.", "CCSD(T)": "On BHandHLYP's determinant of the same state, in x2c-QZVPPall with diffuse s to f functions (on H, x2c-TZVPPall with diffuse s and p). The empty orbitals are cut to the natural ones with fillings over about 10⁻⁴, and MP2 adds the rest. The valence is correlated, with the outer core of groups 1 to 12 and the filled d shell of groups 13 and 14. It isn't extrapolated to a complete basis.", "shared_terms": "Every method's value includes the same spin–orbit shift, from two-component X2C with Boettger's screening, in a split-valence basis, with 30% exact and 70% non-collinear Slater exchange, whose spin part is scaled where a transition metal's spin would otherwise change. In tests that scaling itself lowered a state by up to 0.14 eV (2% of an ionisation energy), and which states had it isn't recorded. The shift can also miss much of a degenerate level's lowering, which matters most in small radicals of heavy metals. Adiabatic values and thresholds are for 0 K, with the same unscaled zero-point energies. Vertical ones have none. An affinity is positive where the anion lies below the neutral.", "neutrals_whose_search_was_refined_in_PBE0-D3(BJ)_in_dft": ["MnF3"]}, "checks_against_measurements": ["On 24 measured vertical ionisation energies of transition metals' compounds (d⁰ and d¹⁰ halides and oxides, metallocenes and two carbonyls), ωB97M-V is off by a mean of 0.22 eV (2.3%), which passes the limit of 5% that was set beforehand, as do its trends. It had no case like this one, so this counts as unchecked.", "On 23 measured adiabatic ionisation energies of transition metals' compounds (small oxides, carbonyls, Cp compounds and three monofluorides), ωB97M-V is off by a mean of 0.22 eV (2.9%), which passes the limit of 5% that was set beforehand, as do its trends. It had no case like this one, so this counts as unchecked.", "On 36 measured adiabatic electron affinities of transition metals' compounds (mostly oxides and carbonyls, with only two halides), ωB97M-V is off by a mean of 0.20 eV (9.8%), which passes the limit of 12% that was set beforehand, as do its trends. It had no case like this one, so this counts as unchecked.", "On 14 measured vertical detachment energies (two thirds of them of metal halides' closed-shell anions), ωB97M-V is off by a mean of 0.13 eV (2.7%), but that is too few to judge. It gave no value for 1 more. Its mean signed error is -2.0%, and its largest is 0.22 eV. Its differences between related molecules are 17% off, and 5 of the 5 that are clearly not zero have the right sign. The other methods' mean errors are PBE0-D3(BJ) 11.1% on 14, r²SCAN-D4 15.0% on 14, B2GP-PLYP-D3(BJ) 5.4% on 14, CCSD(T) 1.2% on 14.", "On 16 measured thresholds of dissociative ionisation (of halomethanes, three hydrides and three carbonyls), ωB97M-V is off by a mean of 0.25 eV (2.1%), which passes the limit of 3% that was set beforehand, as do its trends. It had no case like this one, so this counts as unchecked.", "Vertical affinities and the other thresholds have no check of their own."], "check_of_the_search": "120 of these molecules, of up to 25 atoms, were drawn at random and calculated again from other starts, with twice the search. Of 63 main-group ones, 59 kept their ionisation energies and adiabatic affinity within 0.05 eV (about 0.5% of an ionisation energy), and in 1 a value changed by over 0.2 eV or only one search found the ion. Of 57 with a transition metal, 54 kept their ionisation energies and adiabatic affinity within 0.05 eV (about 0.5% of an ionisation energy), and in none a value changed by over 0.2 eV or only one search found the ion.", "check_in_a_second_code": "Psi4 1.11 repeated ωB97M-V's single points for 56 small molecules drawn at random, from its own first guess and with no search for the electronic state. Of 99 adiabatic ionisation energies and affinities, 88 agree within 0.02 eV (about 0.2% of an ionisation energy, or 1% of an affinity), and 9 differ by over 0.1 eV. In 8 of those Psi4's total energies are the higher, as they would be if it stopped in a higher state. The median difference is 0.3 meV. ", "doubts": ["Some of these results are doubtful; see the notes after them."], "ionisation": {"vertical_ionisation_energy": {"eV": {"ωB97M-V": 13.0, "PBE0-D3(BJ)": 12.78, "r²SCAN-D4": 11.96, "B2GP-PLYP-D3(BJ)": 14.07, "CCSD(T)": 12.92}, "agreement": "They agree on its sign, and span 2.11 eV (16% of ωB97M-V's).", "of_which_eV": {"spin–orbit": 0.0}}, "adiabatic_ionisation_energy": {"eV": {"ωB97M-V": 12.2, "PBE0-D3(BJ)": 12.01, "r²SCAN-D4": 11.35, "B2GP-PLYP-D3(BJ)": 12.0, "CCSD(T)": 11.94}, "agreement": "They agree on its sign, and span 0.85 eV (7% of ωB97M-V's).", "of_which_eV": {"zero-point": 0.04, "spin–orbit": 0.0}}, "the_ion's_relaxation_from_the_neutral's_structure_in_ωB97M-V_eV": -0.84, "the_orbital_that_is_emptied_in_ωB97M-V": {"percent_on": {"Mn 3d": 51, "F 2p": 47}, "rms_radius_Å": 1.3, "without_that_electron_it_is_a": "triplet"}}, "attachment": {"vertical_electron_affinity": {"eV": {"ωB97M-V": 3.91, "PBE0-D3(BJ)": 3.75, "r²SCAN-D4": 3.05, "B2GP-PLYP-D3(BJ)": 3.86, "CCSD(T)": 4.04}, "agreement": "They agree on its sign, and span 0.99 eV (25% of ωB97M-V's).", "of_which_eV": {"spin–orbit": 0.0}}, "adiabatic_electron_affinity": {"eV": {"ωB97M-V": 5.22, "PBE0-D3(BJ)": 5.04, "r²SCAN-D4": 4.39, "B2GP-PLYP-D3(BJ)": 5.16, "CCSD(T)": 5.24}, "agreement": "They agree on its sign, and span 0.85 eV (16% of ωB97M-V's).", "of_which_eV": {"zero-point": 0.03, "spin–orbit": 0.0}}, "anion's_vertical_detachment_energy": {"eV": {"ωB97M-V": 6.53, "PBE0-D3(BJ)": 6.28, "r²SCAN-D4": 5.5, "B2GP-PLYP-D3(BJ)": 7.05, "CCSD(T)": 6.74}, "agreement": "They agree on its sign, and span 1.55 eV (24% of ωB97M-V's).", "of_which_eV": {"spin–orbit": 0.0}}, "the_ion's_relaxation_from_the_neutral's_structure_in_ωB97M-V_eV": -1.28, "the_extra_electron's_orbital_in_the_relaxed_anion_in_ωB97M-V": {"percent_on": {"Mn 3d": 53, "F 2p": 45}, "rms_radius_Å": 1.4, "without_that_electron_it_is_a": "quartet"}}, "breaking": {"a_threshold_is": "The least energy that an electron has to bring, for two parts at rest in their lowest forms. An ion can appear later than that, since no barrier or rate of breaking is calculated, and attachment happens only at the molecule's resonances, which aren't calculated either. A negative threshold means that the step gives out energy. To break a bond into neutrals or an ion pair, an electron usually has to excite the molecule first, which can take several eV more than the energy given. Only the breaks that are listed were calculated, and another, such as one within a ligand or the loss of H2 or HX, may need less.", "breaks": [{"parts": [{"species": "MnF3", "name": "manganese trifluoride", "spins": {"MnF3": "quintet", "MnF3⁺": "quartet", "MnF3⁻": "sextet"}, "in_ωB97M-V_eV": {"adiabatic ionisation energy": 11.92, "adiabatic electron affinity": 3.49}}, {"species": "F", "name": "fluorine atom", "spins": {"F": "doublet", "F⁺": "triplet", "F⁻": "singlet"}, "in_ωB97M-V_eV": {"adiabatic ionisation energy": 17.43, "adiabatic electron affinity": 3.34}}], "thresholds": [{"bond dissociation energy at 0 K": "MnF4 → MnF3 + F", "eV": {"ωB97M-V": 2.26, "PBE0-D3(BJ)": 2.29, "r²SCAN-D4": 3.08, "B2GP-PLYP-D3(BJ)": 2.29, "CCSD(T)": 2.33}, "agreement": "They agree on its sign, and span 0.82 eV (36% of ωB97M-V's).", "of_which_eV": {"zero-point": -0.08, "spin–orbit": 0.0}}, {"dissociative ionisation": "e⁻ + MnF4 → MnF3⁺ + F + 2 e⁻", "eV": {"ωB97M-V": 14.18, "PBE0-D3(BJ)": 14.0, "r²SCAN-D4": 14.23, "B2GP-PLYP-D3(BJ)": 14.01, "CCSD(T)": 14.18}, "agreement": "They agree on its sign, and span 0.23 eV (2% of ωB97M-V's).", "of_which_eV": {"zero-point": -0.06, "spin–orbit": 0.0}, "dissociation_energy_of_MnF4⁺_into_these_in_ωB97M-V_eV": 1.98}, {"dissociative ionisation": "e⁻ + MnF4 → MnF3 + F⁺ + 2 e⁻", "eV": {"ωB97M-V": 19.69, "PBE0-D3(BJ)": 19.72, "r²SCAN-D4": 20.6, "B2GP-PLYP-D3(BJ)": 19.66, "CCSD(T)": 19.66}, "agreement": "They agree on its sign, and span 0.94 eV (5% of ωB97M-V's).", "of_which_eV": {"zero-point": -0.08, "spin–orbit": 0.0}, "dissociation_energy_of_MnF4⁺_into_these_in_ωB97M-V_eV": 7.49}, {"dissociative attachment": "e⁻ + MnF4 → MnF3⁻ + F", "eV": {"ωB97M-V": -1.23, "PBE0-D3(BJ)": -1.03, "r²SCAN-D4": 0.21, "B2GP-PLYP-D3(BJ)": -1.39, "CCSD(T)": -1.28}, "agreement": "They disagree on its sign, and span 1.60 eV (130% of ωB97M-V's).", "of_which_eV": {"zero-point": -0.13, "spin–orbit": 0.0}, "dissociation_energy_of_MnF4⁻_into_these_in_ωB97M-V_eV": 3.99}, {"dissociative attachment": "e⁻ + MnF4 → MnF3 + F⁻", "eV": {"ωB97M-V": -1.08, "PBE0-D3(BJ)": -0.93, "r²SCAN-D4": -0.21, "B2GP-PLYP-D3(BJ)": -1.06, "CCSD(T)": -1.01}, "agreement": "They agree on its sign, and span 0.87 eV (81% of ωB97M-V's).", "of_which_eV": {"zero-point": -0.08, "spin–orbit": 0.0}, "dissociation_energy_of_MnF4⁻_into_these_in_ωB97M-V_eV": 4.14}, {"ion pair": "e⁻ + MnF4 → MnF3⁺ + F⁻ + e⁻", "eV": {"ωB97M-V": 10.85, "PBE0-D3(BJ)": 10.78, "r²SCAN-D4": 10.95, "B2GP-PLYP-D3(BJ)": 10.66, "CCSD(T)": 10.83}, "agreement": "They agree on its sign, and span 0.29 eV (3% of ωB97M-V's).", "of_which_eV": {"zero-point": -0.06, "spin–orbit": 0.0}}]}], "notes": ["In ωB97M-V the lowest dissociative ionisation here is e⁻ + MnF4 → MnF3⁺ + F + 2 e⁻, at 14.18 eV. It's the lowest in the other methods too.", "In ωB97M-V the lowest dissociative attachment here is e⁻ + MnF4 → MnF3⁻ + F, at -1.23 eV. Another is lower in r²SCAN-D4."]}, "structures": [{"species": "MnF4", "spin": "quartet", "⟨S²⟩_in_ωB97M-V": 3.79, "spins_relaxed": ["doublet", "quartet"], "starts_relaxed": {"by the learned potential": 34, "by DFT": 10}, "in_ωB97X-D3(BJ)": {"parts": [{"part": "Mn", "count": 1, "Hirshfeld_charge_e": 0.71, "Hirshfeld_spin": 2.62}, {"part": "F", "count": 2, "distances_Å": {"Mn–F": 1.68}, "Hirshfeld_charge_e": -0.15, "Hirshfeld_spin": 0.06}, {"part": "F", "count": 2, "distances_Å": {"Mn–F": 1.722}, "Hirshfeld_charge_e": -0.21, "Hirshfeld_spin": 0.12}], "angles_degrees": {"F–Mn–F": [102, 103, 107, 138]}, "zero_point_energy_eV": 0.248, "harmonic_wavenumbers_cm⁻¹": "94 179 209 227 233 699 772 776 819", "atoms_Å": "Mn 0.000 0.000 0.000; F -0.093 1.359 -0.983; F -0.647 0.593 1.482; F 1.625 -0.227 0.361; F -0.305 -1.289 -1.101"}}, {"species": "MnF4⁺", "spin": "triplet", "⟨S²⟩_in_ωB97M-V": 2.03, "spins_relaxed": ["singlet", "triplet", "quintet"], "starts_relaxed": {"by the learned potential": 44, "by DFT": 17}, "in_ωB97X-D3(BJ)": {"parts": [{"part": "Mn", "count": 1, "Hirshfeld_charge_e": 0.93, "Hirshfeld_spin": 1.71}, {"part": "F", "count": 4, "distances_Å": {"Mn–F": 1.624}, "Hirshfeld_charge_e": 0.02, "Hirshfeld_spin": 0.07}], "angles_degrees": {"F–Mn–F": [109, 110]}, "zero_point_energy_eV": 0.288, "harmonic_wavenumbers_cm⁻¹": "205 214 217 237 240 815 907 908 910", "atoms_Å": "Mn 0.000 0.000 0.000; F -0.292 1.174 -1.083; F -0.793 0.326 1.379; F 1.594 -0.075 0.302; F -0.510 -1.422 -0.595"}}, {"species": "MnF4⁻", "spin": "quintet", "⟨S²⟩_in_ωB97M-V": 6.02, "spins_relaxed": ["singlet", "triplet", "quintet"], "starts_relaxed": {"by the learned potential": 28, "by DFT": 10}, "in_ωB97X-D3(BJ)": {"parts": [{"part": "Mn", "count": 1, "Hirshfeld_charge_e": 0.44, "Hirshfeld_spin": 3.68}, {"part": "F", "count": 4, "distances_Å": {"Mn–F": 1.81}, "Hirshfeld_charge_e": -0.36, "Hirshfeld_spin": 0.08}], "angles_degrees": {"F–Mn–F": [94, 150, 151]}, "zero_point_energy_eV": 0.216, "harmonic_wavenumbers_cm⁻¹": "85 227 260 262 266 515 590 638 639", "atoms_Å": "Mn 0.000 0.000 0.000; F -0.785 1.260 -1.034; F -0.544 0.759 1.550; F 1.481 -0.729 0.741; F -0.148 -1.291 -1.259"}}], "notes_on_the_results": {"doubts": ["CCSD(T) is unsure, since its triples move it by 1.15 eV for e⁻ + MnF4 → MnF3⁻ + F (and over 0.6 eV for the adiabatic electron affinity, the anion's vertical detachment energy, the vertical electron affinity, the vertical ionisation energy, the adiabatic ionisation energy and 3 more thresholds).", "The double hybrid lies 1.07 eV outside the other functionals' range for the vertical ionisation energy. Either side may be wrong, as where one determinant describes a species badly.", "In the reference determinant of B2GP-PLYP-D3(BJ), MnF4⁺ is a mixture of spins (⟨S²⟩ is 2.29, against 2.00 for a pure triplet), which makes B2GP-PLYP-D3(BJ) less sure.", "In the reference determinant of CCSD(T), MnF4⁺ at the neutral's structure is a mixture of spins (⟨S²⟩ is 2.61, against 2.00 for a pure triplet), which makes CCSD(T) and B2GP-PLYP-D3(BJ) less sure.", "In the reference determinant of CCSD(T), MnF4 at the anion's structure is a mixture of spins (⟨S²⟩ is 4.19, against 3.75 for a pure quartet), which makes CCSD(T) and B2GP-PLYP-D3(BJ) less sure."]}, "run_times": ["search over shapes, conformers and spins, with the learned potential OrbMol-v2 (5 atoms): 17 s on 4 vCPUs (AMD EPYC).", "ωB97X-D3(BJ) relaxations of a neutral species, with its vibrations, and its single points in four functionals and with spin–orbit coupling, and its ions at that structure, its Hartree–Fock orbitals and its dipole in small fields, in PySCF, 3 runs (1 to 5 atoms): 14 to 740 s each on 4 vCPUs (AMD EPYC).", "CCSD(T) in a quadruple-zeta basis, in PySCF, 12 runs (4 to 5 atoms): 215 to 1,779 s each on 16 vCPUs (AMD EPYC, Intel Xeon).", "search over the ions' shapes, conformers and spins, with the learned potential OrbMol-v2, 2 runs (4 to 5 atoms): 20 to 34 s each on 4 vCPUs (AMD EPYC).", "ωB97X-D3(BJ) relaxations of a cation, with its vibrations, and its single points in four functionals and with spin–orbit coupling, in PySCF, 3 runs (1 to 5 atoms): 10 to 990 s each on 4 vCPUs (AMD EPYC).", "ωB97X-D3(BJ) relaxations of an anion, with its vibrations, and its single points in four functionals and with spin–orbit coupling, in PySCF, 3 runs (1 to 5 atoms): 13 to 780 s each on 4 vCPUs (AMD EPYC).", "CCSD(T) in a quadruple-zeta basis, in PySCF, 3 runs (1 atoms): 7 to 8 s each on 4 vCPUs (AMD EPYC)."]}